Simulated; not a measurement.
{"formula": "BaVSi2O7", "space_group": "Cmcm", "property": "spontaneous polarisation and its reversal", "method": {"name": "the symmetry of the structure as r²SCAN+U (U = 1 eV on V) relaxed it, within 0.03 Å", "program": "dft", "known_error": "A shallow polar well can be lost in this method, as that of SbSI, a real ferroelectric, was in our tests."}, "notes": ["The remaining notes are on the crystal's structure and ground state.", "The crystal's relaxation began in space group Ama2 with 22 atoms in the primitive cell, and ended within 0.03 Å of the higher symmetry of space group Cmcm.", "r²SCAN+U can choose the wrong magnetic order, or give one to a crystal that really has none.", "A U can give moments to a compound with one d electron that really has none, as it does the metal SrVO₃, and VO₂, whose ions really pair."], "values": {"spontaneous_polarisation_μC_per_cm2": 0}, "structure": {"cell": {"a": 5.357, "b": 15.298, "c": 7.099}, "sites": [["Ba", "4c", 0, 0.2933, 0.25], ["V", "4c", 0, 0.6047, 0.25], ["Si", "8f", 0, 0.1038, 0.5237], ["O", "4a", 0, 0, 0], ["O", "4c", 0, 0.5003, 0.25], ["O", "4c", 0, 0.869, 0.25], ["O", "16h", 0.2498, 0.1472, 0.0624]], "relaxed_in": "r²SCAN+U (U = 1 eV on V)", "starting_structure": "a calculated one from the Materials Project"}, "ground_state": {"method": "r²SCAN+U", "program": "dft", "energy_above_hull_meV_per_atom": 0, "magnetic_order": "antiferromagnetic"}, "notes_on_the_results": {"notes": ["The polar starting structure relaxes into one that isn't polar, and so has nothing to reverse."]}}